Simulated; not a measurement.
{"material": "A free film of θ (C2/m) Al2O3 with (001) faces, 3 layers of cations thick, at its crystal's own lattice, bare", "series": ["A free film of θ (C2/m) Al2O3 with (001) faces, at its crystal's own lattice, bare. What changes is the thickness."], "method": "Plane-wave PAW DFT in VASP 6.6.1, with static nuclei and a 600 eV cutoff, on a neutral periodic film of Al6O9 with 14 Å of vacuum and a dipole correction. It was cut from the crystal's r²SCAN+rVV10 structure (indexed on a cell of 11.771, 2.904 and 5.610 Å at 90.0°, 104.0° and 90.0°), with a face of 2.904 × 6.062 Å at 76.1°. Energies are on a 4×2 k-mesh that is shifted off Γ. Levels are on a 4×2 one with Γ, which can miss a band's edge, and so are HSE06's energies, as differences from r²SCAN+rVV10's. One-shot HSE06 is HSE06's energy and levels on r²SCAN+rVV10's orbitals, without self-consistency. There is no vibrational energy, substrate or electrode. The learned potential PET-MAD, with an electrostatic term of ours, relaxed 282 arrangements of a face on 1 cut between the layers of cations, with the inside held, and then 19 whole films. It also relaxed 6 starts made from the forms that like films take at another thickness or strain, in a smaller cell or in a like compound. With steps from PET-MAD, r²SCAN+rVV10 relaxed 2 structures, and this is the lowest that keeps the phase. The others ended -0.49 eV from it. No larger cell was searched, and no other phase unless this film or a like one fell into it. Every atom was free, with no symmetry. The other functionals' values are single points on that structure and on its crystal's. By our own marks, a film keeps its phase if at most a twentieth of its middle layers' bonds break, as few are new, and as vectors they lie within 0.35 Å of the crystal's on average. A bond that moves by over 1.2 Å counts as broken.", "known_errors": ["r²SCAN+rVV10's bare surface energies, as means over Wulff shapes, against 17 measured on oxides, nearly all by calorimetry on powders: 28% off on average (our mark is 25%), and 7 are too large in size; the changes between them are 79% off (mark 50%), and 37 of 49 go the right way. This missed our marks. The measurements disagree too: monoclinic ZrO2 has 3.45 J/m² by its heat of solution (Radha et al., 2009), and 1.93 by that of adsorbing water (Drazin and Castro, 2015).", "r²SCAN+rVV10's shifts of the outer atoms, against 18 from diffraction on TiO2, Al2O3, MgO and ZnO: 64% off on average (our mark is 40%), and 12 are too large in size; 16 of 18 have the right sign. This missed our marks.", "The crystals' ionisation energies in HSE06, one-shot or self-consistent, against 9 from photoemission on oxides and GaN: 7% off on average (our mark is 10%), and 3 are too large in size; the changes between them are 71% off (mark 50%), and 24 of 27 go the right way. This missed our marks.", "A search with twice the effort, from another seed, found a lower form, by over 0.02 J/m², in 0 of 40 bare films that keep their phase. The largest gain was 0.00 J/m², or 0% of their mean surface energy.", "The records give the forms so found, but a film with no such start may have missed as much.", "In PBEsol, Quantum ESPRESSO's energies for each area differ from VASP's by 1.1% on average, in 82 of our bare films.", "On average over the 27 of our bare Al2O3 films that had both, one-shot HSE06 differs from self-consistent HSE06 by 0.2% in the energy for each area, +0.06 eV (+0.8%) in the ionisation energy and -0.01 eV (-0.2%) in the gap."], "doubts": ["Some of these results are doubtful; see the notes after them."], "thickness_at_the_crystal's_density_nm": 0.82, "r²SCAN+rVV10_phase": "Of the 17 bonds that its middle has as cut, it has broken 0, and it has made 0 new. As vectors they lie 0.24 Å from the crystal's. The coordination there is 4.8. So it keeps its phase. It is only metastable, as another film that was found lies 0.49 eV a cell (82 meV per cation) lower in r²SCAN+rVV10, at the same lattice. Of the 17 bonds that that one's middle has as cut, it has broken 0, and it has made 0 new. As vectors they lie 0.44 Å from the crystal's. The coordination there is 4.9. So it has left its phase, as it was cut. Of the compound's crystals that we calculated, each turned and strained to fit, the nearest to its middle is θ (C2/m), with the atoms a root-mean-square 0.37 Å off. That is no close fit.", "energies": {"about": "The film's energy over that of its crystal, for the area of its two faces, so it's their mean.", "surface_energy_J_per_m2": {"r²SCAN+rVV10": 2.274, "r²SCAN": 2.068, "PBEsol": 1.942, "LDA": 2.167, "one-shot HSE06": 1.917, "HSE06": 1.914, "spread_as_percent_of_the_main_value": 16}, "the_compound's_usual_phase": "α (corundum, R-3c)", "the_film's_energy_over_that_phase's_crystal_meV_per_cation": {"r²SCAN+rVV10": 885.6, "r²SCAN": 790.0, "PBEsol": 785.3, "LDA": 898.3, "one-shot HSE06": 726.8, "HSE06": 725.4}, "its_own_crystal's_part_of_that_meV_per_cation": {"r²SCAN+rVV10": 76.9, "r²SCAN": 54.6, "PBEsol": 94.7, "LDA": 127.8, "one-shot HSE06": 45.1, "HSE06": 44.9}}, "r²SCAN+rVV10_stress": {"about": "The film's stress beyond its crystal's, as the mean of its two faces. It's positive where a face would shrink, and x is along the cell's first axis.", "surface_stress_N_per_m": {"xx": -0.1, "yy": 2.6, "xy": 1.31}}, "levels_eV": {"the_top's_vacuum_over_the_bottom's": {"r²SCAN+rVV10": 0.64, "r²SCAN": 0.65, "PBEsol": 0.59, "LDA": 0.59, "HSE06": 0.66}, "about_the_edges": "Against the vacuum beside each face. The film's own edges are its last filled and first empty levels, wherever in the film they lie. The crystal's edges are those of the bulk, placed by the mean potential at the middle layers' cations, so they leave out surface states and confinement.", "the_film's_own_edges": {"r²SCAN+rVV10": {"top": {"ionisation_energy": 6.91, "electron_affinity": 3.93}, "bottom": {"ionisation_energy": 6.27, "electron_affinity": 3.28}, "gap": 2.99}, "one-shot HSE06": {"top": {"ionisation_energy": 7.76, "electron_affinity": 3.82}, "bottom": {"ionisation_energy": 7.12, "electron_affinity": 3.18}, "gap": 3.94}, "HSE06": {"top": {"ionisation_energy": 7.71, "electron_affinity": 3.74}, "bottom": {"ionisation_energy": 7.05, "electron_affinity": 3.09}, "gap": 3.96}}, "the_crystal's_edges": {"r²SCAN+rVV10": {"top": {"ionisation_energy": 8.36, "electron_affinity": 2.8}, "bottom": {"ionisation_energy": 7.72, "electron_affinity": 2.16}, "gap": 5.56}, "one-shot HSE06": {"top": {"ionisation_energy": 9.2, "electron_affinity": 2.64}, "bottom": {"ionisation_energy": 8.56, "electron_affinity": 1.99}, "gap": 6.57}, "HSE06": {"top": {"ionisation_energy": 9.16, "electron_affinity": 2.55}, "bottom": {"ionisation_energy": 8.51, "electron_affinity": 1.89}, "gap": 6.61}}}, "r²SCAN+rVV10_structure": {"about": "Coordinations are Hoppe's effective ones, with their weighted bond lengths. An anion's charge is Bader's, with its hydrogens'. A face's anions are those down to 1.2 Å under its outer layer of cations.", "space_group_within_0.05_A": "P1", "its_cut_leaves_two_like_faces": false, "the_crystal": {"coordination": 4.9, "bond_A": 1.85, "bader_charge_e": 2.5, "anions": ["4 O on 3 cations at 1.81 Å, -1.66 e", "2 O on 4 cations at 1.93 Å, -1.68 e"]}, "layers_of_cations_from_the_top": {"coordination": [3.9, 4.8, 4.2], "bond_A": [1.778, 1.831, 1.85], "bader_charge_e": [2.48, 2.5, 2.49]}, "spacings_between_them_A": [2.842, 2.629], "their_changes_from_the_crystal's_percent": [0.2, 0.9], "each_face's_anions_and_any_foreign_ones_inside": {"top": ["1 O on 2 cations at 1.71 Å, -1.61 e", "2 O on 3 cations at 1.80 Å, -1.68 e"], "bottom": ["1 O on 2 cations at 1.76 Å, -1.64 e", "1 O on 3 cations at 1.89 Å, -1.65 e"]}, "cell_A": [[2.904, 0.0, 0.0], [1.452, 5.886, 0.0], [0.0, 0.0, 21.0]], "fractional_positions": {"O": "0.1749 0.6343 0.6662; 0.8971 0.1941 0.6428; 0.5539 0.8769 0.5776; 0.2808 0.4324 0.5427; 0.9481 0.0878 0.4867; 0.6469 0.7139 0.4425; 0.3205 0.3673 0.4257; 0.1725 0.0533 0.3440; 0.6609 0.5217 0.3338", "Al": "0.3065 0.3758 0.6287; 0.0502 0.8847 0.6258; 0.5222 0.9396 0.4968; 0.7990 0.3995 0.4870; 0.1241 0.6348 0.3799; 0.5989 0.2195 0.3535"}}, "notes_on_the_results": {"doubts": ["Any faces with which it leaves its phase are passed over, so its faces needn't be those that it has at other thicknesses.", "No barrier towards the lower film was calculated, so this one may only rest on a shoulder on the way there."]}, "run_times": ["a crystal's r²SCAN+rVV10 relaxation in VASP, with steps from PET-MAD (10 atoms): 394 s on 16 vCPUs (Intel Xeon).", "a search of the faces with the learned potential PET-MAD, 2 runs (15 atoms): 143 to 209 s each on 16 vCPUs (AMD EPYC, Intel Xeon).", "a film's r²SCAN+rVV10 relaxation in VASP, with steps from PET-MAD, 2 runs (15 atoms): 256 to 397 s each on 8 vCPUs (AMD EPYC, Intel Xeon).", "relaxations with the learned potential PET-MAD (15 atoms): 32 s on 8 vCPUs (AMD EPYC).", "a film's single points in VASP, in r²SCAN+rVV10, r²SCAN, PBEsol and the LDA, with Bader's charges by critic2 (15 atoms): 363 s on 8 vCPUs (AMD EPYC).", "a film's one-shot HSE06 single point in VASP, after one in r²SCAN+rVV10 (15 atoms): 114 s on 16 vCPUs (AMD EPYC).", "a film's HSE06 single point in VASP, after one in r²SCAN+rVV10 (15 atoms): 222 s on 16 vCPUs (Intel Xeon).", "a crystal's single points in VASP, in r²SCAN+rVV10, r²SCAN, PBEsol and the LDA, with Bader's charges by critic2, 2 runs (10 atoms): 143 to 185 s each on 8 vCPUs (AMD EPYC).", "a crystal's one-shot HSE06 single point in VASP, after one in r²SCAN+rVV10, 3 runs (10 atoms): 70 to 212 s each on 8 vCPUs (AMD EPYC).", "a crystal's HSE06 single point in VASP, after one in r²SCAN+rVV10 (10 atoms): 370 s on 16 vCPUs (AMD EPYC).", "a crystal's single points in VASP, in r²SCAN+rVV10, r²SCAN, PBEsol and the LDA, with Bader's charges by critic2 (10 atoms): 132 s on 16 vCPUs (AMD EPYC).", "a crystal's HSE06 single point in VASP, after one in r²SCAN+rVV10, 2 runs (10 atoms): 512 to 780 s each on 32 vCPUs (AMD EPYC).", "a crystal's r²SCAN+rVV10 relaxation in VASP, with steps from PET-MAD (10 atoms): 409 s on 8 vCPUs (AMD EPYC)."]}